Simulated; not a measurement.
{"formula": "La6PtTe5", "space_group": "C2/m", "property": "band gap", "method": {"name": "HSE06, without phonons or spin–orbit coupling, but for the values that name the coupling", "program": "dft", "known_error": "In our tests HSE06 closed several narrow gaps, of up to 0.3 eV, and an optical one of 0.75 eV. A zero can also be false where the real crystal has a lower symmetry."}, "notes": ["The calculation keeps the crystal's symmetry, so it could miss a gap that needs orbitals or charges to order, or atoms to pair."], "values": {"band_gap_eV": 0.0, "band_gap_with_spin_orbit_eV": 0.0}, "structure": {"cell": {"a": 7.897, "b": 13.578, "c": 7.853, "beta": 109.68}, "sites": [["La", "4i", 0.2309, 0, 0.7563], ["La", "8j", 0.2303, 0.1543, 0.2316], ["Pt", "2a", 0, 0, 0], ["Te", "2d", 0, 0.5, 0.5], ["Te", "4g", 0, 0.3354, 0], ["Te", "4h", 0, 0.1788, 0.5]], "relaxed_in": "r²SCAN+rVV10", "starting_structure": "a calculated one from the Alexandria database"}, "ground_state": {"method": "r²SCAN+rVV10", "program": "dft", "energy_above_hull_meV_per_atom": 0, "band_gap_eV": 0.0, "band_gap_with_spin_orbit_eV": 0.0, "magnetic_order": "none"}, "notes_on_the_results": {"notes": ["When HSE06 is made self-consistent with spin–orbit coupling, there is still no gap."]}, "run_times": {"this_property": ["HSE06 single point with band energies (12 atoms, 36 k-points, bands at 13 k-points): 51 s on 16 vCPUs (AMD EPYC).", "HSE06 single point (12 atoms, 36 k-points): 32 s on 16 vCPUs (AMD EPYC).", "r²SCAN+SOC single point with band energies (12 atoms, 80 k-points, with a search for the band edges over many further k-points): 52 s on 16 vCPUs (AMD EPYC).", "HSE06+SOC single point with band energies (12 atoms, 36 k-points, bands at 3 k-points): 4.6 min on 32 vCPUs (AMD EPYC).", "r²SCAN single point (12 atoms, 3×3×3 k-mesh): 13 s on 4 vCPUs (AMD EPYC).", "r²SCAN single point (12 atoms, 294 k-points): 26 s on 16 vCPUs (AMD EPYC).", "r²SCAN single point with band energies (12 atoms, 5×5×5 k-mesh, bands at 185 k-points): 28 s on 16 vCPUs (AMD EPYC).", "Together these used 3.3 vCPU-hours."]}}